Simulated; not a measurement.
{"formula": "Au2InAl2", "space_group": "P6_3/mmc", "property": "Mössbauer parameters", "of": {"nucleus": "197Au"}, "method": {"name": "r²SCAN", "program": "dft", "known_error": "Those of linear gold(I) were 11 to 38% too small, and those of square-planar gold(III) up to 1.9 mm/s off, most of all where the measured one is near zero."}, "notes": ["Spin–orbit coupling is left out, which can move the gradients at and beside Au and In. In our tests it moved some heavy elements' by next to nothing, and Bi's in Bi₂Se₃ by over half.", "The line was fitted to shifts from −1.47 to +2.45 mm/s, so one outside that range may be further off."], "structure": {"cell": {"a": 4.22, "c": 12.809}, "sites": [["Au", "4f", "1/3", "2/3", 0.134], ["In", "2b", 0, 0, 0.25], ["Al", "4f", "1/3", "2/3", 0.5655]], "relaxed_in": "r²SCAN", "starting_structure": "a calculated one, made by putting other elements into a structure from the Materials Project or the Crystallography Open Database and relaxing it with the learned potential PET-OMat"}, "values": {"sites": {"Au": {"isomer_shift_mm_per_s": null, "quadrupole_splitting_mm_per_s": -1.14, "Vzz_1e21_V_per_m2": -10.7, "asymmetry": 0, "Vzz_axis": "along c (towards a neighbouring Al)"}}}, "ground_state": {"method": "r²SCAN", "program": "dft", "energy_above_hull_meV_per_atom": 15, "magnetic_order": "none"}, "notes_on_the_results": {"notes": ["The parameters are for atoms at rest. Velocities are for the γ ray of 77.3 keV. The splitting has the sign of eQVzz, for the ground level's tabulated quadrupole moment Q of +547 mb (Stone, IAEA, INDC(NDS)-0833, 2021).", "At Au the isomer shift comes out as +5.07 mm/s.", "By Löwdin's projections in the DFT code, Au's d orbitals hold 9.55 electrons, and dxy + dx²−y² − (dxz + dyz)/2 − dz² is +0.01, with z along the axis of Vzz. These counts move charge from anions to cations, so they compare only between sites with like neighbours, and to about 0.03 electron. A positive imbalance makes Vzz more positive, but uneven p orbitals, which aren't counted, often outweigh it.", "The isomer shift is against a source in Pt, from the density at the nucleus by a straight line that is fitted to the measured shifts of 12 sites. It misses those by nearly a fifth of their range, so the shift isn't given as a value."]}, "run_times": {"this_property": ["r²SCAN single point with electric field gradients (10 atoms, 2,527 k-points): 49 s on 4 vCPUs (Intel Xeon).", "r²SCAN single point with electric field gradients on a coarser k-mesh as a check (10 atoms, 1,125 k-points): 18 s on 4 vCPUs (Intel Xeon).", "r²SCAN single point (10 atoms, 576 k-points): 20 s on 4 vCPUs (AMD EPYC).", "Together these used 5.8 vCPU-minutes."]}}